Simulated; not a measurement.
{"formula": "Fe3O4", "space_group": "Imma", "property": "infrared spectrum", "method": {"name": "PBEsol+U (U = 3.5 eV on Fe), from the harmonic vibrations at Γ and the Born charges", "program": "dft", "known_error": "In our tests of r²SCAN on 200 measured infrared and Raman lines of 41 crystals, half of the frequencies were within 1.6% and nine in ten within 7%, soft ones worst, but no intensity was compared with a measurement; none of those tests was in PBEsol+U."}, "notes": ["By symmetry, the optical modes are 5Ag + 2B1g + 4B2g + 4B3g, seen in Raman spectra alone; 8B1u + 6B2u + 6B3u, seen in infrared spectra alone; and 4Au, seen in neither.", "The lines are at their harmonic, transverse frequencies, and a negative one is imaginary. Stability away from Γ wasn't calculated. Only some are described one by one, mostly the strongest. Intensities are areas, averaged over directions and for a mole of the formula as it's written. A relative one has the largest as 100, and is null where symmetry forbids the line. Brackets give the direction of the field that is absorbed. Only the main shares of the kinetic energy are given. A line with no motion named may still stretch bonds.", "The remaining notes are on the crystal's structure and ground state.", "In our tests on oxides, the gap in r²SCAN with a U missed measured ones by 0.5 eV on average, and was about as often too wide as too narrow.", "r²SCAN+U can choose the wrong magnetic order, or give one to a crystal that really has none."], "caution": "Some of these results are doubtful; see the notes after them.", "structure": {"cell": {"a": 5.914, "b": 5.979, "c": 8.506}, "sites": [["Fe", "4a", 0, 0, 0], ["Fe", "4c", 0.25, 0.25, 0.25], ["Fe", "4e", 0, 0.25, 0.6309], ["O", "8h", 0, 0.0041, 0.2382], ["O", "8i", 0.2358, 0.25, 0.9982]], "relaxed_in": "r²SCAN+U (U = 2.5 eV on Fe)", "starting_structure": "a calculated one from the Materials Project"}, "values": {"infrared_active_lines": 20, "strongest_line_cm-1": null, "as_calculated_for_the_unstable_structure": {"strongest_line_cm-1": 293, "its_intensity_km_per_mol": 1148, "total_intensity_km_per_mol": 5979, "highest_polar_longitudinal_frequency_cm-1": 653, "lines": [{"frequency_cm-1": -193, "symmetry": "B1g", "relative_intensity": null, "raman_active": true, "kinetic_energy": "O 100%"}, {"frequency_cm-1": -153, "symmetry": "B3g", "relative_intensity": null, "raman_active": true, "kinetic_energy": "O 100%", "motion": "stretches Fe–O"}, {"frequency_cm-1": 293, "symmetry": "B2u (∥ b)", "relative_intensity": 100, "raman_active": false, "kinetic_energy": "O 77%, Fe 23%", "motion": "stretches Fe–O"}, {"frequency_cm-1": 315, "symmetry": "B3u (∥ a)", "relative_intensity": 54, "raman_active": false, "kinetic_energy": "O 62%, Fe 38%", "motion": "stretches Fe–O"}, {"frequency_cm-1": 334, "symmetry": "B1u (∥ c)", "relative_intensity": 59, "raman_active": false, "kinetic_energy": "Fe 56%, O 44%"}, {"frequency_cm-1": 356, "symmetry": "B1u (∥ c)", "relative_intensity": 27, "raman_active": false, "kinetic_energy": "Fe 76%, O 24%"}, {"frequency_cm-1": 518, "symmetry": "B3u (∥ a)", "relative_intensity": 80, "raman_active": false, "kinetic_energy": "O 84%, Fe 16%", "motion": "stretches Fe–O"}, {"frequency_cm-1": 550, "symmetry": "B1u (∥ c)", "relative_intensity": 74, "raman_active": false, "kinetic_energy": "O 86%", "motion": "stretches Fe–O"}, {"frequency_cm-1": 558, "symmetry": "B2u (∥ b)", "relative_intensity": 83, "raman_active": false, "kinetic_energy": "O 84%, Fe 16%", "motion": "stretches Fe–O"}, {"frequency_cm-1": 653, "symmetry": "Ag", "relative_intensity": null, "raman_active": true, "kinetic_energy": "O 100%", "motion": "stretches Fe–O"}], "all_absorbing_lines_cm-1": [130, 140, 144, 161, 187, 209, 293, 315, 324, 334, 334, 339, 355, 356, 369, 443, 518, 550, 558, 647], "their_relative_intensities": [4, 0, 6, 1, 0, 4, 100, 54, 1, 59, 6, 3, 10, 27, 2, 4, 80, 74, 83, 1]}}, "measured": ["The measured highest Raman-active phonon that isn't an LO mode is 670 cm⁻¹, at 150 K, by Raman scattering, on a single crystal, for the crystal whose published structure has space group Fd-3m (Gasparov et al., arXiv:0907.1424, 2009).", "A measured frequency includes anharmonicity, which a harmonic one leaves out, and a mode that the measurement doesn't see can lie higher."], "ground_state": {"method": "r²SCAN+U", "program": "dft", "energy_above_hull_meV_per_atom": 0, "magnetic_order": "ferrimagnetic"}, "notes_on_the_results": {"notes": ["Perturbation theory here doesn't take r²SCAN+U with spin, so the crystal was relaxed again in PBEsol+U, with a U of 3.5 eV on Fe. These results are for that crystal, and the structure that is given is the one from which it began. The new cell is 1.1% smaller, and its gap on the k-mesh is 0.31 eV.", "The second strongest line, at 558 cm⁻¹, is 83% as strong as the strongest, so a small error could make them change places. No line or strength counts as a value, since the structure is unstable.", "The Born charges, as means over directions and each element's atoms, are 3.09 for Fe and −2.31 for O.", "An imaginary frequency means that in PBEsol+U the crystal would distort along that vibration. Moving the atoms along the vibration at 193i cm⁻¹ would lower the space group to C2/c."]}, "run_times": {"this_property": ["PBEsol+U single point, 5 runs (14 atoms, spin-polarised): from 4 s (48 k-points, light settings) to 27 s (384 k-points) on 4 vCPUs (AMD EPYC), summing to 52 s.", "PBEsol+U search for the lowest filling of the orbitals, 2 runs (14 atoms, 16 k-points, spin-polarised, light settings): 3 to 17 s each on 4 vCPUs (AMD EPYC).", "PBEsol+U relaxation, 2 runs (14 atoms, spin-polarised): 18 s (300 k-points, 2 steps) and 1.9 min (5×5×5 k-mesh, 10 steps) on 16 vCPUs (AMD EPYC).", "PBEsol+U single point with band energies (14 atoms, 300 k-points, bands at 154 k-points, spin-polarised): 32 s on 16 vCPUs (Intel Xeon).", "PBEsol+U single point with band energies (14 atoms, 300 k-points, bands at 16 k-points, spin-polarised): 18 s on 4 vCPUs (AMD EPYC).", "PBEsol+U DFPT Γ-point phonons, permittivity and Born charges with their ground state (14 atoms, 300 k-points, 1,200-point k-mesh for the field's response in a reduced basis, spin-polarised): 17 min on 16 vCPUs (AMD EPYC).", "Together these used 5.3 vCPU-hours."]}}